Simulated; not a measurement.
{"formula": "CrH", "space_group": "P6_3/mmc", "property": "relaxed structure and ground state", "method": {"name": "vdW-DF3-opt2", "program": "VASP 6.6.1", "in_general": "The crystal is relaxed with density functional theory in VASP, a plane-wave PAW code, using vdW-DF3-opt2, a nonlocal van der Waals functional, with spin. DFT starts from a learned potential's guess (PET-MAD or PET-OMat) where that lies near the starting structure, and from the starting structure too where the guess goes far. A few collinear magnetic orders are tried wherever a moment survives, and the relaxation keeps the starting symmetry unless such an order lowers it. All this is at 0 K, for perfectly ordered crystals, without zero-point energy, spin–orbit coupling or a Hubbard U. VASP gives the energies, forces and stresses, and our own optimiser moves the atoms and the cell, with the stress corrected for the finite cutoff."}, "values": {"volume_Å3_per_atom": 6.61, "density_g_per_cm3": 6.66, "formation_energy_eV_per_atom": -0.029, "band_gap_eV": 0.0, "magnetic_order": "none"}, "structure": {"cell": {"a": 2.658, "c": 4.32}, "sites": [["Cr", "2c", "1/3", "2/3", 0.25], ["H", "2a", 0, 0, 0]], "relaxed_in": "vdW-DF3-opt2", "starting_structure": "a calculated one from the Alexandria database", "before_relaxation": {"space_group": "P6_3/mmc", "cell": {"a": 2.67, "c": 4.35}, "sites": [["Cr", "2c", "1/3", "2/3", 0.25], ["H", "2a", 0, 0, 0]]}}, "notes_on_the_results": {"notes": ["Relaxed CrH: space group P6_3/mmc, 4 atoms in the primitive cell, 6.61 Å³ per atom, 6.66 g/cm³", "Neighbours: Cr has 6 H at 1.88 Å and 12 Cr (6 at 2.65 and 6 at 2.66 Å) [distorted CrH₆ trigonal prism]. H has 6 Cr at 1.88 Å.", "Formation energy: −0.029 eV per atom, from antiferromagnetic bcc Cr (space group Im-3m) and H₂ molecules.", "Magnetism: no moments. No lower state came from starting with parallel or opposed spins.", "Band gap (vdW-DF3-opt2): none, so it is a metal. The density of states at the Fermi level, averaged over about 0.1 eV, is 0.53 per eV per atom."]}, "run_times": {"this_calculation": ["VASP, vdW-DF3-opt2 single point, 16 runs (light settings): from 11 s (4 atoms, 1,152 k-points) to 2.1 min (8 atoms, 576 k-points, spin-polarised) on 16 vCPUs, summing to 14 min.", "VASP, vdW-DF3-opt2 single point, 3 runs (16 atoms, 288 k-points, spin-polarised, light settings): 1.7 to 2.5 min each on 32 vCPUs (AMD EPYC), summing to 6.1 min.", "The learned potential PET-OMat, finite-difference Hessian to precondition DFT's relaxation, 2 runs (4 atoms): 7 to 8 s each on 4 vCPUs (Intel Xeon).", "VASP, vdW-DF3-opt2 relaxation, 2 runs (4 atoms, 4 steps): 54 s (847 k-points) and 99 s (4,800 k-points) on 16 vCPUs (AMD EPYC).", "VASP, vdW-DF3-opt2 single point with band energies (4 atoms, 2,025 k-points, bands at 316 k-points): 29 s on 16 vCPUs (Intel Xeon).", "Together these used 7.7 vCPU-hours."]}}